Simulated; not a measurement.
{"material": "ZrOs on GaP(001)", "family": "metallic compounds on III–V and II–VI semiconductors", "design": {"semiconductor": "GaP", "face": "(001)", "contact": "ZrOs"}, "name": "ZrOs on GaP(001)", "semiconductor": "GaP", "semiconductor_face": "(001)", "contact": "ZrOs", "contact_structure": "relaxed from COD 1523503", "contact_space_group": "Pm-3m", "spin": "none, so any magnetic order is left out", "terminating_element": null, "segregated_element": null, "method": "Periodic cells of alternating semiconductor and contact, each with two interfaces and its own orientation of the contact, which takes the strain. The learned potential PET-MAD chose each cell's endings and arrangement. Our DFT code then relaxed all but the semiconductor's middle in r²SCAN (PAW, 480 eV). A barrier joins r²SCAN's Fermi level to the bulk's HSE06 band edges through the electrostatic potential in that middle, with spin–orbit coupling in the valence edge. It and the interface energy are means of the cell's two interfaces. The interface energy is against the bulk semiconductor and the strained contact, whose strain energy is the learned potential's, at the chemical potentials given, which are in the middle of any range that is left free, and against the pure element for any added atoms. That with no reservoir has each cell at the potentials that favour it least, of those that the two crystals allow. A relaxation has settled once its forces are under 0.12 eV/Å and the next step promises under 0.03 eV, or once they are under 0.35 eV/Å and two steps have gained under 0.03 eV.", "check_against_measurements": {"summary": "This method failed its comparison with measurements on such contacts. Against 47 published barriers of cleanly laid contacts on III–V crystals, nearly all pure metals and two on an antimony-covered face, it was 0.30 eV off (root mean square), and 0.19 eV too low on average. The difference between two contacts on one crystal was 0.22 eV off, which is worse than the 0.17 eV of predicting none, though the difference between two semiconductors under one metal did beat that. These compounds, the ordered alloys and interface energies are unchecked. So these values are this method's, and aren't known to be a real contact's.", "properties": {}}, "notes": ["every interface is clean and at 0 K; the search lets the outer 3 to 4 Å of each crystal mix, which for a reactive metal can take up most or all of the contact, as that may be only 11 Å thick", "the search is short and can miss the lowest arrangement, and the barriers have no image lowering or band bending", "the k-mesh is shifted to leave out the zone's centre, so states at a band's very edge aren't sampled; a negative barrier means that the Fermi level lies in the band, and its size is rough", "VASP supplied the band edges' small steps from the k-mesh to the true extrema, and the spin–orbit shift"], "caution": "Some of these results are doubtful; see the notes after them.", "electron_barrier_eV": 0.88, "hole_barrier_eV": 1.36, "hse06_band_gap_eV": 2.23, "interface_energy_J_per_m2": 0.47, "interface_energy_with_no_reservoir_J_per_m2": 1.21, "values_are": "means over the cells", "cells_without_a_result": 0, "barrier_standard_error_eV": 0.07, "barrier_standard_error_is": "from the 0.14 eV by which such a contact's cells usually scatter", "chemical_potentials_against_the_elements_eV": {"Ga": -0.53, "P": -0.53, "Zr": -0.63, "Os": -0.63}, "cells": [{"contact_face": "(100)", "contact_strains_percent": [5.3, 5.3], "area_angstrom2": 59.4, "formula": "Ga36Os20P40Zr29", "electron_barrier_eV": 0.81, "hole_barrier_eV": 1.43, "interface_energy_J_per_m2": -0.11, "rough_electron_barriers_at_the_semiconductors_upper_and_lower_faces_from_the_field_in_its_middle_eV": [0.68, 0.93], "k_mesh": [4, 4, 1], "largest_force_eV_per_angstrom": 0.075, "relaxation_settled": true, "thickest_mixed_layer_angstrom": 2.5, "contact_atoms": 49, "contact_atoms_over_3.6_angstrom_from_the_semiconductors": 26, "structure_from_the_learned_potential": {"lattice_angstrom": [[7.707, 0.0, 0.0], [0.0, 7.707, 0.0], [2.621, 1.467, 40.719]], "species": ["Zr", "Zr", "Zr", "Zr", "Zr", "Os", "Os", "Os", "Os", "Os", "Zr", "Zr", "Zr", "Zr", "Zr", "P", "P", "P", "P", "Ga", "Ga", "Ga", "Zr", "Ga", "Zr", "P", "P", "P", "P", "Ga", "Ga", "Ga", "Ga", "P", "P", "P", "P", "Ga", "Ga", "Ga", "Ga", "P", "P", "P", "P", "Ga", "Ga", "Ga", "Ga", "P", "P", "P", "P", "Ga", "Ga", "Ga", "Ga", "P", "P", "P", "P", "Ga", "Ga", "Ga", "Ga", "P", "P", "P", "P", "Ga", "Ga", "Ga", "Ga", "P", "P", "P", "P", "Ga", "Ga", "Ga", "Ga", "P", "P", "P", "P", "Ga", "Ga", "Ga", "Zr", "Ga", "Zr", "P", "P", "P", "P", "Zr", "Zr", "Zr", "Zr", "Zr", "Os", "Os", "Os", "Os", "Os", "Zr", "Zr", "Zr", "Zr", "Zr", "Os", "Os", "Os", "Os", "Os", "Zr", "Zr", "Zr", "Zr", "Zr", "Os", "Os", "Os", "Os", "Os"], "cartesian_positions_angstrom": [[0.074, 2.345, -17.764], [6.241, 5.432, -17.754], [1.616, 6.971, -17.749], [4.696, 0.806, -17.742], [3.154, 3.885, -17.737], [2.391, 1.555, -16.218], [5.473, 3.125, -16.2], [0.821, 4.67, -16.188], [7.011, 0.024, -16.155], [3.928, 6.204, -16.082], [0.084, 2.351, -14.555], [6.254, 5.442, -14.519], [4.691, 0.712, -14.506], [3.124, 3.942, -14.492], [1.624, 6.931, -14.5], [2.394, 1.639, -13.758], [5.438, 3.036, -13.759], [0.782, 4.649, -13.632], [7.062, 0.04, -13.527], [4.041, 6.026, -13.046], [3.055, 0.301, -11.876], [2.46, 3.972, -11.531], [5.698, 4.021, -11.452], [0.717, 7.675, -11.384], [5.69, 7.585, -11.269], [7.537, 2.027, -10.42], [4.007, 2.026, -10.362], [7.519, 5.692, -10.295], [4.011, 5.758, -10.22], [1.903, 2.006, -9.032], [1.909, 5.756, -8.954], [5.824, 1.885, -8.769], [5.799, 5.766, -8.651], [1.914, 0.038, -7.628], [1.926, 3.856, -7.558], [5.795, 3.8, -7.406], [5.775, 7.71, -7.382], [3.825, 3.849, -6.116], [3.789, 0.008, -6.129], [0.042, 3.848, -6.108], [0.052, 0.008, -6.124], [3.854, 5.781, -4.769], [3.854, 1.927, -4.769], [0.0, 5.781, -4.769], [0.0, 1.927, -4.769], [5.781, 1.927, -3.406], [5.781, 5.781, -3.406], [1.927, 1.927, -3.406], [1.927, 5.781, -3.406], [5.781, 3.854, -2.044], [5.781, 0.0, -2.044], [1.927, 3.854, -2.044], [1.927, 0.0, -2.044], [0.0, 0.0, -0.681], [0.0, 3.854, -0.681], [3.854, 0.0, -0.681], [3.854, 3.854, -0.681], [0.0, 1.927, 0.681], [0.0, 5.781, 0.681], [3.854, 1.927, 0.681], [3.854, 5.781, 0.681], [1.927, 5.781, 2.044], [1.927, 1.927, 2.044], [5.781, 5.781, 2.044], [5.781, 1.927, 2.044], [1.927, 0.0, 3.406], [1.927, 3.854, 3.406], [5.781, 0.0, 3.406], [5.781, 3.854, 3.406], [3.854, 3.854, 4.769], [3.854, 0.0, 4.769], [7.708, 3.854, 4.769], [7.708, 0.0, 4.769], [3.908, 5.775, 6.173], [3.869, 1.926, 6.141], [7.682, 5.777, 6.14], [7.64, 1.932, 6.122], [1.888, 1.938, 7.369], [1.922, 5.772, 7.409], [5.753, 1.922, 7.565], [5.826, 5.793, 7.594], [1.994, 0.052, 8.763], [1.829, 3.802, 8.809], [6.018, 0.048, 9.013], [5.753, 3.808, 9.046], [3.89, 0.6, 10.169], [7.73, 3.142, 10.281], [3.663, 3.195, 10.377], [2.132, 5.813, 10.551], [0.322, 0.498, 10.591], [5.228, 5.852, 10.817], [0.406, 4.629, 12.297], [6.438, 7.644, 12.571], [5.12, 3.149, 12.586], [3.509, 6.166, 12.694], [4.139, 0.853, 13.236], [7.431, 2.252, 13.255], [2.73, 3.812, 13.354], [1.126, 6.97, 13.367], [5.871, 5.359, 13.667], [1.927, 1.522, 14.914], [0.499, 4.564, 14.992], [6.496, 0.054, 15.06], [5.021, 2.998, 15.076], [3.426, 6.105, 15.098], [4.224, 0.746, 16.582], [7.321, 2.277, 16.579], [1.142, 6.907, 16.607], [2.696, 3.81, 16.611], [5.775, 5.361, 16.68], [1.92, 1.499, 18.177], [6.544, 7.682, 18.192], [3.459, 6.129, 18.2], [0.388, 4.589, 18.178], [5.011, 3.037, 18.194], [7.316, 2.276, 19.786], [4.239, 0.733, 19.786], [1.157, 6.9, 19.789], [5.777, 5.356, 19.805], [2.697, 3.817, 19.789], [1.925, 1.502, 21.392], [6.548, 7.67, 21.405], [3.464, 6.126, 21.394], [0.38, 4.583, 21.386], [5.01, 3.042, 21.388]]}, "structure_relaxed_in_r2scan": {"lattice_angstrom": [[7.707, 0.0, 0.0], [0.0, 7.707, 0.0], [2.617, 1.486, 40.781]], "species": ["Zr", "Zr", "Zr", "Zr", "Zr", "Os", "Os", "Os", "Os", "Os", "Zr", "Zr", "Zr", "Zr", "Zr", "P", "P", "P", "P", "Ga", "Ga", "Ga", "Zr", "Ga", "Zr", "P", "P", "P", "P", "Ga", "Ga", "Ga", "Ga", "P", "P", "P", "P", "Ga", "Ga", "Ga", "Ga", "P", "P", "P", "P", "Ga", "Ga", "Ga", "Ga", "P", "P", "P", "P", "Ga", "Ga", "Ga", "Ga", "P", "P", "P", "P", "Ga", "Ga", "Ga", "Ga", "P", "P", "P", "P", "Ga", "Ga", "Ga", "Ga", "P", "P", "P", "P", "Ga", "Ga", "Ga", "Ga", "P", "P", "P", "P", "Ga", "Ga", "Ga", "Zr", "Ga", "Zr", "P", "P", "P", "P", "Zr", "Zr", "Zr", "Zr", "Zr", "Os", "Os", "Os", "Os", "Os", "Zr", "Zr", "Zr", "Zr", "Zr", "Os", "Os", "Os", "Os", "Os", "Zr", "Zr", "Zr", "Zr", "Zr", "Os", "Os", "Os", "Os", "Os"], "cartesian_positions_angstrom": [[0.084, 2.34, -17.819], [6.25, 5.433, -17.803], [1.629, 6.953, -17.794], [4.699, 0.804, -17.769], [3.171, 3.884, -17.792], [2.397, 1.533, -16.3], [5.5, 3.154, -16.324], [0.847, 4.656, -16.283], [6.996, 0.047, -16.244], [3.938, 6.177, -16.18], [0.09, 2.322, -14.588], [6.304, 5.423, -14.569], [4.713, 0.724, -14.517], [3.161, 3.875, -14.581], [1.638, 6.924, -14.539], [2.394, 1.601, -13.817], [5.468, 3.066, -13.839], [0.846, 4.632, -13.708], [7.042, 0.032, -13.578], [4.032, 5.983, -13.092], [2.99, 0.207, -11.939], [2.463, 4.025, -11.634], [5.621, 4.083, -11.469], [0.646, 7.68, -11.414], [5.631, 7.618, -11.301], [7.534, 2.087, -10.437], [4.045, 2.018, -10.394], [7.477, 5.698, -10.273], [4.013, 5.764, -10.144], [1.927, 2.016, -9.096], [1.882, 5.77, -8.981], [5.821, 1.91, -8.802], [5.792, 5.762, -8.619], [1.906, 0.05, -7.641], [1.924, 3.858, -7.575], [5.799, 3.792, -7.382], [5.779, 7.733, -7.39], [3.819, 3.846, -6.13], [3.786, 0.01, -6.154], [0.051, 3.843, -6.117], [0.052, 0.012, -6.141], [3.854, 5.781, -4.769], [3.854, 1.927, -4.769], [0.0, 5.781, -4.769], [0.0, 1.927, -4.769], [5.781, 1.927, -3.406], [5.781, 5.781, -3.406], [1.927, 1.927, -3.406], [1.927, 5.781, -3.406], [5.781, 3.854, -2.044], [5.781, 0.0, -2.044], [1.927, 3.854, -2.044], [1.927, 0.0, -2.044], [0.0, 0.0, -0.681], [0.0, 3.854, -0.681], [3.854, 0.0, -0.681], [3.854, 3.854, -0.681], [0.0, 1.927, 0.681], [0.0, 5.781, 0.681], [3.854, 1.927, 0.681], [3.854, 5.781, 0.681], [1.927, 5.781, 2.044], [1.927, 1.927, 2.044], [5.781, 5.781, 2.044], [5.781, 1.927, 2.044], [1.927, 0.0, 3.406], [1.927, 3.854, 3.406], [5.781, 0.0, 3.406], [5.781, 3.854, 3.406], [3.854, 3.854, 4.769], [3.854, 0.0, 4.769], [7.708, 3.854, 4.769], [7.708, 0.0, 4.769], [3.901, 5.774, 6.163], [3.876, 1.923, 6.141], [7.68, 5.783, 6.128], [7.659, 1.928, 6.12], [1.903, 1.903, 7.404], [1.917, 5.768, 7.414], [5.769, 1.923, 7.57], [5.817, 5.803, 7.606], [2.002, 0.016, 8.799], [1.785, 3.805, 8.782], [5.97, 0.04, 9.017], [5.73, 3.826, 9.027], [3.894, 0.634, 10.226], [7.69, 3.135, 10.292], [3.636, 3.196, 10.338], [2.138, 5.764, 10.572], [0.274, 0.456, 10.596], [5.217, 5.829, 10.885], [0.375, 4.627, 12.274], [6.461, 7.665, 12.637], [5.063, 3.153, 12.64], [3.468, 6.169, 12.732], [4.174, 0.831, 13.3], [7.363, 2.279, 13.29], [2.684, 3.784, 13.319], [1.125, 7.009, 13.379], [5.857, 5.378, 13.668], [1.914, 1.536, 14.971], [0.475, 4.585, 15.065], [6.544, 0.032, 15.148], [5.024, 2.996, 15.143], [3.431, 6.114, 15.161], [4.223, 0.742, 16.589], [7.333, 2.287, 16.594], [1.162, 6.922, 16.609], [2.702, 3.803, 16.59], [5.788, 5.365, 16.662], [1.929, 1.512, 18.217], [6.561, 7.693, 18.237], [3.464, 6.133, 18.235], [0.401, 4.604, 18.21], [5.017, 3.042, 18.229], [7.327, 2.285, 19.802], [4.251, 0.738, 19.789], [1.166, 6.906, 19.797], [5.789, 5.363, 19.805], [2.713, 3.826, 19.785], [1.934, 1.512, 21.394], [6.552, 7.678, 21.409], [3.474, 6.135, 21.389], [0.393, 4.598, 21.37], [5.017, 3.048, 21.387]]}}, {"contact_face": "(111)", "contact_strains_percent": [-0.1, -3.9], "area_angstrom2": 89.1, "formula": "Ga48Os30P55Zr37", "electron_barrier_eV": 0.8, "hole_barrier_eV": 1.43, "interface_energy_J_per_m2": 0.57, "rough_electron_barriers_at_the_semiconductors_upper_and_lower_faces_from_the_field_in_its_middle_eV": [0.85, 0.75], "k_mesh": [4, 2, 1], "largest_force_eV_per_angstrom": 0.11, "relaxation_settled": true, "thickest_mixed_layer_angstrom": 2.0, "contact_atoms": 67, "contact_atoms_over_3.6_angstrom_from_the_semiconductors": 39, "structure_from_the_learned_potential": {"lattice_angstrom": [[-7.707, 0.0, 0.0], [-3.854, -11.561, 0.0], [2.159, 4.882, 36.595]], "species": ["Os", "Os", "Os", "Os", "Os", "Zr", "Zr", "Zr", "Zr", "Zr", "Os", "Os", "Os", "Os", "Os", "Zr", "Zr", "Zr", "Zr", "Zr", "P", "P", "Zr", "P", "P", "P", "P", "Ga", "Ga", "Ga", "Ga", "Ga", "Ga", "P", "P", "P", "P", "P", "P", "Ga", "Ga", "Ga", "Ga", "Ga", "Ga", "P", "P", "P", "P", "P", "P", "Ga", "Ga", "Ga", "Ga", "Ga", "Ga", "P", "P", "P", "P", "P", "P", "Ga", "Ga", "Ga", "Ga", "Ga", "Ga", "P", "P", "P", "P", "P", "P", "Ga", "Ga", "Ga", "Ga", "Ga", "Ga", "P", "P", "P", "P", "P", "P", "Ga", "Ga", "Ga", "Ga", "Ga", "Ga", "P", "P", "P", "P", "P", "P", "Ga", "Ga", "Ga", "Ga", "Ga", "Ga", "P", "P", "P", "P", "P", "P", "Ga", "Ga", "Ga", "Ga", "Ga", "Ga", "Zr", "P", "P", "P", "P", "P", "Zr", "P", "Zr", "P", "Zr", "Zr", "Zr", "Os", "Os", "Os", "Os", "Os", "Zr", "Zr", "Zr", "Zr", "Zr", "Os", "Os", "Os", "Os", "Os", "Zr", "Zr", "Zr", "Zr", "Zr", "Os", "Os", "Os", "Os", "Os", "Zr", "Zr", "Zr", "Zr", "Zr", "Os", "Os", "Os", "Os", "Os", "Zr", "Zr", "Zr", "Zr", "Zr"], "cartesian_positions_angstrom": [[-5.042, -5.373, -14.546], [-5.074, -0.734, -14.593], [-1.219, -3.126, -14.595], [-5.04, -10.05, -14.543], [-8.902, -7.713, -14.499], [-2.509, -0.793, -13.707], [-6.362, -3.066, -13.708], [-6.291, -7.711, -13.637], [-10.214, -10.031, -13.514], [-2.504, -5.39, -13.523], [-7.646, -0.969, -12.77], [-3.793, -2.894, -12.772], [-7.566, -10.024, -12.704], [-7.567, -5.397, -12.708], [-3.794, -7.705, -12.629], [-1.25, -3.228, -11.62], [-5.103, -0.629, -11.619], [-8.767, -7.712, -11.556], [-5.072, -10.629, -11.473], [-5.074, -4.799, -11.483], [-3.136, -6.174, -10.865], [-3.143, -9.24, -10.866], [-5.691, -7.711, -10.469], [-7.697, -1.266, -10.359], [-3.844, -2.597, -10.365], [-7.574, -9.829, -10.325], [-7.575, -5.594, -10.329], [-9.479, -5.821, -8.905], [-5.806, -1.895, -8.944], [-9.48, -9.597, -8.904], [-1.951, -1.964, -8.942], [-5.691, -9.837, -8.759], [-5.687, -5.585, -8.761], [-1.938, -3.891, -7.54], [-9.651, -11.527, -7.539], [-9.585, -7.709, -7.511], [-5.772, -7.711, -7.538], [-5.828, -3.735, -7.429], [-1.978, -0.123, -7.426], [-7.696, -7.706, -6.117], [-7.77, -3.856, -6.097], [-3.825, -7.707, -6.135], [-3.845, -3.84, -6.119], [-3.919, 0.003, -6.097], [-7.702, -0.012, -6.118], [-7.708, -5.781, -4.769], [-7.708, -1.927, -4.769], [-3.854, -5.781, -4.769], [-3.854, -1.927, -4.769], [-7.708, -9.634, -4.769], [-3.854, -9.634, -4.769], [-5.781, -9.634, -3.406], [-5.781, -5.781, -3.406], [-9.634, -9.634, -3.406], [-1.927, -5.781, -3.406], [-1.927, -1.927, -3.406], [-5.781, -1.927, -3.406], [-5.781, -7.708, -2.044], [-5.781, -3.854, -2.044], [-9.634, -7.708, -2.044], [-1.927, -3.854, -2.044], [-1.927, 0.0, -2.044], [-5.781, 0.0, -2.044], [-3.854, -11.561, -0.681], [-3.854, -7.708, -0.681], [-7.708, -11.561, -0.681], [-7.708, -7.708, -0.681], [-7.708, -3.854, -0.681], [-3.854, -3.854, -0.681], [-3.854, -9.634, 0.681], [-3.854, -5.781, 0.681], [-7.708, -9.634, 0.681], [-7.708, -5.781, 0.681], [-7.708, -1.927, 0.681], [-3.854, -1.927, 0.681], [-5.781, -1.927, 2.044], [-9.634, -9.634, 2.044], [-1.927, -1.927, 2.044], [-5.781, -9.634, 2.044], [-5.781, -5.781, 2.044], [-9.634, -5.781, 2.044], [-5.781, 0.0, 3.406], [-9.634, -7.708, 3.406], [-1.927, 0.0, 3.406], [-5.781, -7.708, 3.406], [-5.781, -3.854, 3.406], [-1.927, -3.854, 3.406], [-3.854, -3.854, 4.769], [-7.708, -11.561, 4.769], [-7.708, -3.854, 4.769], [-3.854, -11.561, 4.769], [-3.854, -7.708, 4.769], [-7.708, -7.708, 4.769], [-3.9, -1.914, 6.099], [-7.723, -9.633, 6.207], [-7.699, -1.918, 6.144], [-3.818, -9.629, 6.177], [-3.846, -5.806, 6.111], [-7.684, -5.786, 6.108], [-1.979, -1.92, 7.403], [-9.608, -5.815, 7.422], [-5.766, -5.73, 7.452], [-5.748, -9.618, 7.503], [-5.766, -1.931, 7.517], [-9.645, -9.657, 7.628], [-2.022, -3.867, 8.696], [-5.736, -3.873, 8.885], [-9.61, -7.64, 8.937], [-1.987, -0.023, 8.906], [-5.846, -0.082, 8.99], [-5.759, -7.608, 8.959], [-7.813, -3.725, 9.966], [-7.774, -0.936, 10.135], [-3.74, -6.798, 10.176], [-3.782, -4.176, 10.265], [-7.801, -7.406, 10.423], [-3.997, -0.319, 10.456], [-5.691, -9.604, 10.81], [-8.46, -5.514, 11.861], [-7.999, -9.498, 11.942], [-4.235, -7.965, 12.166], [-4.609, -11.442, 12.196], [-2.9, -2.871, 12.29], [-7.821, -2.735, 12.484], [-5.805, -4.378, 12.888], [-3.226, -5.407, 12.904], [-5.801, -1.219, 12.945], [-3.181, -0.387, 13.097], [-10.373, -9.848, 13.196], [-6.63, -7.333, 13.198], [-7.963, -5.079, 14.19], [-4.369, -2.841, 14.242], [-0.22, -0.586, 14.363], [-7.916, -9.633, 14.383], [-4.091, -7.543, 14.448], [-1.673, -2.862, 15.112], [-5.378, -9.797, 15.202], [-9.244, -7.398, 15.2], [-5.433, -5.167, 15.326], [-5.412, -0.486, 15.384], [-2.866, -5.151, 16.15], [-2.848, -0.518, 16.163], [-10.535, -9.763, 16.208], [-6.689, -7.442, 16.206], [-6.766, -2.839, 16.251], [-7.975, -9.734, 17.196], [-4.128, -7.466, 17.22], [-8.032, -5.109, 17.15], [-4.158, -2.839, 17.157], [-0.32, -0.556, 17.177], [-9.284, -7.436, 18.123], [-5.439, -5.137, 18.163], [-1.62, -2.837, 18.127], [-5.434, -0.525, 18.171], [-5.43, -9.779, 18.118], [-2.867, -0.54, 19.112], [-10.578, -9.782, 19.1], [-6.73, -7.429, 19.096], [-2.867, -5.117, 19.115], [-6.752, -2.836, 19.091], [-8.02, -9.765, 20.069], [-4.168, -7.453, 20.073], [-8.027, -5.12, 20.094], [-4.167, -2.831, 20.104], [-0.319, -0.541, 20.097], [-1.577, -2.831, 21.095], [-5.467, -0.536, 21.025], [-5.451, -9.781, 20.992], [-9.303, -7.433, 20.995], [-5.472, -5.12, 21.029]]}, "structure_relaxed_in_r2scan": {"lattice_angstrom": [[-7.707, 0.0, 0.0], [-3.854, -11.561, 0.0], [2.164, 4.863, 36.616]], "species": ["Os", "Os", "Os", "Os", "Os", "Zr", "Zr", "Zr", "Zr", "Zr", "Os", "Os", "Os", "Os", "Os", "Zr", "Zr", "Zr", "Zr", "Zr", "P", "P", "Zr", "P", "P", "P", "P", "Ga", "Ga", "Ga", "Ga", "Ga", "Ga", "P", "P", "P", "P", "P", "P", "Ga", "Ga", "Ga", "Ga", "Ga", "Ga", "P", "P", "P", "P", "P", "P", "Ga", "Ga", "Ga", "Ga", "Ga", "Ga", "P", "P", "P", "P", "P", "P", "Ga", "Ga", "Ga", "Ga", "Ga", "Ga", "P", "P", "P", "P", "P", "P", "Ga", "Ga", "Ga", "Ga", "Ga", "Ga", "P", "P", "P", "P", "P", "P", "Ga", "Ga", "Ga", "Ga", "Ga", "Ga", "P", "P", "P", "P", "P", "P", "Ga", "Ga", "Ga", "Ga", "Ga", "Ga", "P", "P", "P", "P", "P", "P", "Ga", "Ga", "Ga", "Ga", "Ga", "Ga", "Zr", "P", "P", "P", "P", "P", "Zr", "P", "Zr", "P", "Zr", "Zr", "Zr", "Os", "Os", "Os", "Os", "Os", "Zr", "Zr", "Zr", "Zr", "Zr", "Os", "Os", "Os", "Os", "Os", "Zr", "Zr", "Zr", "Zr", "Zr", "Os", "Os", "Os", "Os", "Os", "Zr", "Zr", "Zr", "Zr", "Zr", "Os", "Os", "Os", "Os", "Os", "Zr", "Zr", "Zr", "Zr", "Zr"], "cartesian_positions_angstrom": [[-5.015, -5.355, -14.598], [-5.035, -0.738, -14.606], [-1.179, -3.109, -14.606], [-5.017, -10.053, -14.599], [-8.849, -7.705, -14.559], [-2.473, -0.777, -13.687], [-6.326, -3.068, -13.69], [-6.26, -7.705, -13.639], [-10.191, -10.01, -13.528], [-2.48, -5.399, -13.531], [-7.597, -0.935, -12.769], [-3.741, -2.915, -12.769], [-7.533, -10.016, -12.723], [-7.534, -5.394, -12.724], [-3.725, -7.696, -12.807], [-1.177, -3.22, -11.642], [-5.035, -0.622, -11.64], [-8.711, -7.703, -11.576], [-5.028, -10.536, -11.491], [-5.027, -4.877, -11.501], [-3.173, -6.357, -10.848], [-3.169, -9.054, -10.867], [-5.587, -7.709, -10.414], [-7.701, -1.183, -10.386], [-3.852, -2.664, -10.386], [-7.621, -9.913, -10.34], [-7.621, -5.482, -10.344], [-9.506, -5.804, -8.939], [-5.799, -1.863, -8.964], [-9.509, -9.609, -8.943], [-1.947, -1.996, -8.963], [-5.707, -9.836, -8.766], [-5.711, -5.583, -8.768], [-1.936, -3.891, -7.526], [-9.646, -11.525, -7.53], [-9.598, -7.708, -7.534], [-5.783, -7.71, -7.541], [-5.825, -3.718, -7.452], [-1.976, -0.139, -7.451], [-7.705, -7.708, -6.145], [-7.756, -3.854, -6.113], [-3.837, -7.708, -6.162], [-3.853, -3.839, -6.133], [-3.905, 0.001, -6.114], [-7.708, -0.016, -6.135], [-7.708, -5.781, -4.769], [-7.708, -1.927, -4.769], [-3.854, -5.781, -4.769], [-3.854, -1.927, -4.769], [-7.708, -9.634, -4.769], [-3.854, -9.634, -4.769], [-5.781, -9.634, -3.406], [-5.781, -5.781, -3.406], [-9.634, -9.634, -3.406], [-1.927, -5.781, -3.406], [-1.927, -1.927, -3.406], [-5.781, -1.927, -3.406], [-5.781, -7.708, -2.044], [-5.781, -3.854, -2.044], [-9.634, -7.708, -2.044], [-1.927, -3.854, -2.044], [-1.927, 0.0, -2.044], [-5.781, 0.0, -2.044], [-3.854, -11.561, -0.681], [-3.854, -7.708, -0.681], [-7.708, -11.561, -0.681], [-7.708, -7.708, -0.681], [-7.708, -3.854, -0.681], [-3.854, -3.854, -0.681], [-3.854, -9.634, 0.681], [-3.854, -5.781, 0.681], [-7.708, -9.634, 0.681], [-7.708, -5.781, 0.681], [-7.708, -1.927, 0.681], [-3.854, -1.927, 0.681], [-5.781, -1.927, 2.044], [-9.634, -9.634, 2.044], [-1.927, -1.927, 2.044], [-5.781, -9.634, 2.044], [-5.781, -5.781, 2.044], [-9.634, -5.781, 2.044], [-5.781, 0.0, 3.406], [-9.634, -7.708, 3.406], [-1.927, 0.0, 3.406], [-5.781, -7.708, 3.406], [-5.781, -3.854, 3.406], [-1.927, -3.854, 3.406], [-3.854, -3.854, 4.769], [-7.708, -11.561, 4.769], [-7.708, -3.854, 4.769], [-3.854, -11.561, 4.769], [-3.854, -7.708, 4.769], [-7.708, -7.708, 4.769], [-3.89, -1.917, 6.098], [-7.741, -9.63, 6.2], [-7.7, -1.918, 6.137], [-3.837, -9.623, 6.168], [-3.853, -5.803, 6.109], [-7.689, -5.784, 6.1], [-1.972, -1.913, 7.426], [-9.611, -5.804, 7.428], [-5.779, -5.752, 7.465], [-5.772, -9.618, 7.522], [-5.765, -1.929, 7.519], [-9.668, -9.656, 7.634], [-2.001, -3.862, 8.71], [-5.724, -3.878, 8.865], [-9.66, -7.631, 8.926], [-1.974, -0.016, 8.9], [-5.84, -0.075, 8.987], [-5.79, -7.625, 8.981], [-7.776, -3.742, 9.984], [-7.765, -0.91, 10.169], [-3.778, -6.742, 10.186], [-3.784, -4.158, 10.261], [-7.834, -7.4, 10.398], [-3.964, -0.273, 10.434], [-5.742, -9.622, 10.938], [-8.485, -5.522, 11.87], [-8.08, -9.433, 11.951], [-4.213, -7.956, 12.157], [-4.646, -11.477, 12.242], [-2.901, -2.874, 12.24], [-7.86, -2.741, 12.471], [-5.818, -4.369, 12.866], [-3.215, -5.39, 12.944], [-5.823, -1.226, 12.91], [-3.224, -0.399, 13.088], [-10.398, -9.863, 13.184], [-6.603, -7.321, 13.2], [-7.952, -5.083, 14.181], [-4.394, -2.83, 14.235], [-0.236, -0.65, 14.373], [-7.895, -9.606, 14.343], [-4.083, -7.575, 14.434], [-1.693, -2.869, 15.126], [-5.368, -9.821, 15.17], [-9.225, -7.412, 15.186], [-5.415, -5.174, 15.319], [-5.408, -0.474, 15.367], [-2.849, -5.168, 16.156], [-2.836, -0.524, 16.181], [-10.516, -9.764, 16.223], [-6.671, -7.458, 16.201], [-6.755, -2.842, 16.242], [-7.952, -9.749, 17.181], [-4.112, -7.478, 17.21], [-8.006, -5.128, 17.149], [-4.145, -2.844, 17.142], [-0.296, -0.555, 17.182], [-9.256, -7.45, 18.118], [-5.417, -5.153, 18.152], [-1.588, -2.849, 18.119], [-5.415, -0.528, 18.163], [-5.401, -9.788, 18.119], [-2.846, -0.548, 19.108], [-10.55, -9.79, 19.104], [-6.705, -7.448, 19.102], [-2.847, -5.134, 19.106], [-6.718, -2.847, 19.091], [-7.989, -9.779, 20.064], [-4.139, -7.464, 20.071], [-7.992, -5.144, 20.083], [-4.135, -2.842, 20.076], [-0.283, -0.54, 20.093], [-1.545, -2.843, 21.066], [-5.434, -0.55, 21.036], [-5.415, -9.789, 21.004], [-9.271, -7.452, 21.003], [-5.436, -5.135, 21.038]]}}, {"contact_face": "(110)", "contact_strains_percent": [2.0, -3.9], "area_angstrom2": 89.1, "formula": "Ga48Os32P54Zr37", "electron_barrier_eV": 0.92, "hole_barrier_eV": 1.31, "interface_energy_J_per_m2": 0.63, "rough_electron_barriers_at_the_semiconductors_upper_and_lower_faces_from_the_field_in_its_middle_eV": [1.01, 0.83], "k_mesh": [4, 2, 1], "largest_force_eV_per_angstrom": 0.082, "relaxation_settled": true, "thickest_mixed_layer_angstrom": 3.0, "contact_atoms": 69, "contact_atoms_over_3.6_angstrom_from_the_semiconductors": 29, "structure_from_the_learned_potential": {"lattice_angstrom": [[7.707, 0.0, 0.0], [0.0, 11.561, 0.0], [1.632, -1.302, 36.706]], "species": ["Os", "Zr", "Zr", "Zr", "Os", "Zr", "Os", "Os", "Os", "Os", "Zr", "Zr", "P", "P", "Os", "Os", "Zr", "P", "Zr", "Zr", "Zr", "Os", "Zr", "P", "Os", "P", "P", "Zr", "Ga", "Ga", "Ga", "Ga", "Ga", "Ga", "P", "P", "P", "P", "P", "P", "Ga", "Ga", "Ga", "Ga", "Ga", "Ga", "P", "P", "P", "P", "P", "P", "Ga", "Ga", "Ga", "Ga", "Ga", "Ga", "P", "P", "P", "P", "P", "P", "Ga", "Ga", "Ga", "Ga", "Ga", "Ga", "P", "P", "P", "P", "P", "P", "Ga", "Ga", "Ga", "Ga", "Ga", "Ga", "P", "P", "P", "P", "P", "P", "Ga", "Ga", "Ga", "Ga", "Ga", "Ga", "P", "P", "P", "P", "P", "P", "Ga", "Ga", "Ga", "Ga", "Ga", "Ga", "P", "P", "P", "P", "P", "P", "Ga", "Ga", "Ga", "Zr", "Ga", "Ga", "Zr", "Ga", "P", "P", "Os", "P", "Zr", "Zr", "Zr", "Zr", "Zr", "Os", "Os", "Os", "P", "P", "P", "Zr", "Os", "Os", "Os", "Zr", "Os", "Os", "Zr", "Os", "Zr", "Zr", "Zr", "Zr", "Zr", "Zr", "Zr", "Zr", "Zr", "Os", "Os", "Os", "Os", "Os", "Os", "Zr", "Zr", "Zr", "Zr", "Zr", "Zr", "Os", "Os", "Os", "Os", "Os", "Os"], "cartesian_positions_angstrom": [[0.978, 0.461, -14.459], [3.458, 7.178, -14.433], [6.161, 5.279, -14.278], [0.947, 3.317, -14.253], [3.538, 10.023, -14.337], [6.072, 11.042, -14.178], [3.565, 4.297, -14.217], [6.091, 8.166, -14.312], [0.946, 6.301, -14.264], [6.146, 2.349, -14.187], [3.54, 1.345, -14.06], [0.939, 9.287, -14.135], [2.543, 3.002, -12.283], [4.768, 8.75, -12.481], [4.718, 6.379, -12.207], [2.409, 8.202, -12.106], [0.65, 0.891, -11.974], [5.674, 0.962, -11.933], [2.067, 5.49, -11.87], [7.257, 7.442, -11.778], [5.496, 3.666, -11.751], [6.362, 10.09, -11.472], [3.491, 10.818, -11.495], [0.97, 9.852, -11.059], [3.692, 1.759, -10.783], [7.686, 5.288, -10.231], [4.135, 5.319, -10.135], [4.131, 7.898, -9.95], [5.573, 10.217, -9.156], [2.245, 9.803, -8.956], [2.225, 1.829, -8.843], [1.92, 5.572, -8.85], [5.155, 1.996, -8.782], [5.977, 5.742, -8.673], [5.768, 7.883, -7.638], [2.02, 7.695, -7.687], [5.744, 0.147, -7.434], [1.853, -0.018, -7.454], [1.956, 3.738, -7.439], [5.801, 3.819, -7.402], [3.798, -0.001, -6.102], [3.862, 3.852, -6.071], [3.876, 7.706, -6.151], [-0.037, 0.012, -6.094], [0.033, 3.826, -6.089], [0.029, 7.74, -6.215], [3.854, 1.927, -4.769], [3.854, 5.781, -4.769], [3.854, 9.634, -4.769], [0.0, 1.927, -4.769], [0.0, 5.781, -4.769], [0.0, 9.634, -4.769], [5.781, 9.634, -3.406], [5.781, 1.927, -3.406], [5.781, 5.781, -3.406], [1.927, 9.634, -3.406], [1.927, 1.927, -3.406], [1.927, 5.781, -3.406], [5.781, 0.0, -2.044], [5.781, 3.854, -2.044], [5.781, 7.708, -2.044], [1.927, 0.0, -2.044], [1.927, 3.854, -2.044], [1.927, 7.708, -2.044], [0.0, 7.708, -0.681], [0.0, 0.0, -0.681], [0.0, 3.854, -0.681], [3.854, 7.708, -0.681], [3.854, 0.0, -0.681], [3.854, 3.854, -0.681], [0.0, 9.634, 0.681], [0.0, 1.927, 0.681], [0.0, 5.781, 0.681], [3.854, 9.634, 0.681], [3.854, 1.927, 0.681], [3.854, 5.781, 0.681], [1.927, 5.781, 2.044], [1.927, 9.634, 2.044], [1.927, 1.927, 2.044], [5.781, 5.781, 2.044], [5.781, 9.634, 2.044], [5.781, 1.927, 2.044], [1.927, 7.708, 3.406], [1.927, 0.0, 3.406], [1.927, 3.854, 3.406], [5.781, 7.708, 3.406], [5.781, 0.0, 3.406], [5.781, 3.854, 3.406], [3.854, 3.854, 4.769], [3.854, 7.708, 4.769], [3.854, 0.0, 4.769], [7.708, 3.854, 4.769], [7.708, 7.708, 4.769], [7.708, 0.0, 4.769], [3.808, 5.797, 6.122], [3.902, 9.635, 6.157], [3.84, 1.912, 6.138], [7.668, 5.787, 6.117], [7.799, 9.629, 6.138], [7.656, 1.916, 6.158], [5.739, 5.786, 7.453], [5.876, 9.617, 7.447], [1.903, 1.866, 7.461], [1.861, 5.766, 7.463], [5.726, 1.975, 7.543], [2.001, 9.64, 7.559], [1.82, 3.786, 8.757], [2.057, 7.663, 8.871], [5.809, 11.519, 8.911], [1.929, 0.031, 8.93], [5.483, 3.932, 8.952], [5.956, 7.669, 8.923], [7.578, 3.948, 9.99], [3.89, 7.66, 10.371], [3.719, 11.373, 10.415], [3.363, 4.911, 10.512], [0.214, -0.031, 10.574], [0.448, 7.907, 10.572], [5.93, 9.57, 10.574], [4.576, 2.332, 10.859], [7.008, 2.097, 11.323], [0.834, 5.616, 11.42], [3.684, 9.512, 12.228], [4.63, 4.214, 12.624], [0.676, 9.774, 12.884], [4.954, 6.818, 12.909], [5.349, 0.42, 12.908], [2.654, 2.434, 12.938], [7.352, 4.037, 13.176], [2.477, 5.269, 13.184], [0.34, 1.061, 13.166], [0.186, 7.008, 13.236], [5.821, 9.375, 13.285], [2.763, 11.453, 13.316], [2.501, 7.806, 13.548], [3.841, 9.697, 15.185], [6.5, 10.712, 15.322], [3.926, 1.081, 15.334], [1.352, 3.047, 15.375], [3.991, 4.005, 15.309], [3.805, 6.842, 15.473], [1.3, 8.696, 15.52], [6.421, 7.848, 15.449], [6.462, 4.982, 15.546], [6.499, 2.018, 15.45], [1.257, 5.873, 15.547], [1.352, 0.075, 15.526], [0.03, 3.942, 17.806], [0.008, 9.749, 17.792], [5.161, 5.876, 17.776], [2.62, 2.054, 17.732], [5.152, 0.09, 17.721], [2.601, 7.833, 17.796], [2.606, 4.9, 17.764], [2.604, 10.694, 17.74], [0.018, 6.863, 17.815], [5.169, 2.981, 17.742], [0.02, 1.069, 17.756], [5.15, 8.801, 17.71], [6.439, 1.987, 20.158], [6.45, 7.841, 20.056], [3.875, 3.917, 20.078], [1.29, 0.113, 20.088], [3.892, 9.766, 20.07], [1.338, 5.908, 20.111], [1.316, 2.977, 20.11], [1.307, 8.778, 20.121], [6.463, 4.893, 20.094], [3.893, 1.068, 20.11], [6.442, 10.704, 20.145], [3.863, 6.875, 20.059]]}, "structure_relaxed_in_r2scan": {"lattice_angstrom": [[7.707, 0.0, 0.0], [0.0, 11.561, 0.0], [1.646, -1.344, 36.734]], "species": ["Os", "Zr", "Zr", "Zr", "Os", "Zr", "Os", "Os", "Os", "Os", "Zr", "Zr", "P", "P", "Os", "Os", "Zr", "P", "Zr", "Zr", "Zr", "Os", "Zr", "P", "Os", "P", "P", "Zr", "Ga", "Ga", "Ga", "Ga", "Ga", "Ga", "P", "P", "P", "P", "P", "P", "Ga", "Ga", "Ga", "Ga", "Ga", "Ga", "P", "P", "P", "P", "P", "P", "Ga", "Ga", "Ga", "Ga", "Ga", "Ga", "P", "P", "P", "P", "P", "P", "Ga", "Ga", "Ga", "Ga", "Ga", "Ga", "P", "P", "P", "P", "P", "P", "Ga", "Ga", "Ga", "Ga", "Ga", "Ga", "P", "P", "P", "P", "P", "P", "Ga", "Ga", "Ga", "Ga", "Ga", "Ga", "P", "P", "P", "P", "P", "P", "Ga", "Ga", "Ga", "Ga", "Ga", "Ga", "P", "P", "P", "P", "P", "P", "Ga", "Ga", "Ga", "Zr", "Ga", "Ga", "Zr", "Ga", "P", "P", "Os", "P", "Zr", "Zr", "Zr", "Zr", "Zr", "Os", "Os", "Os", "P", "P", "P", "Zr", "Os", "Os", "Os", "Zr", "Os", "Os", "Zr", "Os", "Zr", "Zr", "Zr", "Zr", "Zr", "Zr", "Zr", "Zr", "Zr", "Os", "Os", "Os", "Os", "Os", "Os", "Zr", "Zr", "Zr", "Zr", "Zr", "Zr", "Os", "Os", "Os", "Os", "Os", "Os"], "cartesian_positions_angstrom": [[0.98, 0.482, -14.445], [3.466, 7.18, -14.419], [6.17, 5.284, -14.251], [0.947, 3.333, -14.26], [3.551, 10.079, -14.33], [6.081, 11.07, -14.201], [3.58, 4.304, -14.236], [6.106, 8.17, -14.314], [0.943, 6.302, -14.263], [6.149, 2.377, -14.246], [3.523, 1.371, -14.083], [0.944, 9.295, -14.145], [2.573, 3.04, -12.251], [4.754, 8.757, -12.52], [4.751, 6.388, -12.178], [2.423, 8.198, -12.081], [0.647, 0.917, -11.945], [5.706, 0.934, -11.912], [2.05, 5.51, -11.891], [7.258, 7.416, -11.772], [5.45, 3.593, -11.773], [6.345, 10.065, -11.485], [3.5, 10.824, -11.515], [0.959, 9.913, -11.096], [3.68, 1.725, -10.763], [7.645, 5.208, -10.292], [4.129, 5.269, -10.124], [4.121, 7.859, -9.985], [5.597, 10.166, -9.164], [2.243, 9.804, -9.005], [2.202, 1.857, -8.831], [1.908, 5.599, -8.909], [5.174, 1.996, -8.78], [5.973, 5.733, -8.7], [5.784, 7.882, -7.646], [1.986, 7.708, -7.702], [5.755, 0.129, -7.447], [1.876, -0.02, -7.461], [1.944, 3.775, -7.45], [5.8, 3.82, -7.395], [3.812, 0.004, -6.114], [3.852, 3.853, -6.083], [3.869, 7.706, -6.193], [-0.022, 0.008, -6.11], [0.031, 3.825, -6.093], [0.029, 7.736, -6.225], [3.854, 1.927, -4.769], [3.854, 5.781, -4.769], [3.854, 9.634, -4.769], [0.0, 1.927, -4.769], [0.0, 5.781, -4.769], [0.0, 9.634, -4.769], [5.781, 9.634, -3.406], [5.781, 1.927, -3.406], [5.781, 5.781, -3.406], [1.927, 9.634, -3.406], [1.927, 1.927, -3.406], [1.927, 5.781, -3.406], [5.781, 0.0, -2.044], [5.781, 3.854, -2.044], [5.781, 7.708, -2.044], [1.927, 0.0, -2.044], [1.927, 3.854, -2.044], [1.927, 7.708, -2.044], [0.0, 7.708, -0.681], [0.0, 0.0, -0.681], [0.0, 3.854, -0.681], [3.854, 7.708, -0.681], [3.854, 0.0, -0.681], [3.854, 3.854, -0.681], [0.0, 9.634, 0.681], [0.0, 1.927, 0.681], [0.0, 5.781, 0.681], [3.854, 9.634, 0.681], [3.854, 1.927, 0.681], [3.854, 5.781, 0.681], [1.927, 5.781, 2.044], [1.927, 9.634, 2.044], [1.927, 1.927, 2.044], [5.781, 5.781, 2.044], [5.781, 9.634, 2.044], [5.781, 1.927, 2.044], [1.927, 7.708, 3.406], [1.927, 0.0, 3.406], [1.927, 3.854, 3.406], [5.781, 7.708, 3.406], [5.781, 0.0, 3.406], [5.781, 3.854, 3.406], [3.854, 3.854, 4.769], [3.854, 7.708, 4.769], [3.854, 0.0, 4.769], [7.708, 3.854, 4.769], [7.708, 7.708, 4.769], [7.708, 0.0, 4.769], [3.812, 5.8, 6.12], [3.854, 9.644, 6.149], [3.855, 1.91, 6.14], [7.67, 5.794, 6.1], [7.759, 9.639, 6.137], [7.665, 1.92, 6.154], [5.747, 5.801, 7.458], [5.815, 9.619, 7.456], [1.914, 1.882, 7.465], [1.86, 5.775, 7.469], [5.745, 2.003, 7.566], [1.953, 9.637, 7.572], [1.833, 3.8, 8.735], [2.025, 7.673, 8.869], [5.8, 11.525, 8.93], [1.922, 0.037, 8.934], [5.507, 3.971, 8.94], [5.879, 7.698, 8.898], [7.594, 3.95, 9.983], [3.851, 7.636, 10.385], [3.713, 11.36, 10.406], [3.376, 4.856, 10.535], [0.232, 0.007, 10.601], [0.504, 7.933, 10.645], [5.951, 9.56, 10.589], [4.556, 2.3, 10.901], [7.03, 2.099, 11.33], [0.863, 5.59, 11.435], [3.745, 9.539, 12.211], [4.709, 4.199, 12.626], [0.681, 9.755, 12.931], [4.972, 6.816, 12.908], [5.349, 0.432, 12.935], [2.676, 2.423, 12.95], [7.367, 4.004, 13.149], [2.527, 5.261, 13.129], [0.381, 1.066, 13.166], [0.287, 7.002, 13.245], [5.837, 9.333, 13.308], [2.77, 11.42, 13.298], [2.557, 7.785, 13.566], [3.85, 9.675, 15.184], [6.525, 10.69, 15.339], [3.948, 1.068, 15.35], [1.371, 3.003, 15.408], [4.01, 3.966, 15.327], [3.834, 6.804, 15.488], [1.332, 8.708, 15.523], [6.453, 7.808, 15.452], [6.479, 4.921, 15.553], [6.517, 2.001, 15.45], [1.292, 5.824, 15.512], [1.366, 0.069, 15.538], [0.06, 3.912, 17.817], [0.02, 9.708, 17.802], [5.186, 5.845, 17.792], [2.642, 2.018, 17.755], [5.17, 0.054, 17.719], [2.612, 7.789, 17.796], [2.634, 4.871, 17.782], [2.618, 10.655, 17.756], [0.039, 6.828, 17.811], [5.199, 2.953, 17.766], [0.039, 1.036, 17.778], [5.161, 8.761, 17.732], [6.448, 1.956, 20.171], [6.462, 7.797, 20.082], [3.898, 3.889, 20.106], [1.307, 0.076, 20.1], [3.899, 9.722, 20.08], [1.353, 5.871, 20.123], [1.334, 2.95, 20.115], [1.32, 8.74, 20.142], [6.484, 4.866, 20.115], [3.903, 1.031, 20.11], [6.445, 10.663, 20.138], [3.88, 6.836, 20.089]]}}, {"contact_face": "(110)", "contact_strains_percent": [2.0, -3.9], "area_angstrom2": 89.1, "formula": "Ga54Os33P60Zr39", "electron_barrier_eV": 0.99, "hole_barrier_eV": 1.24, "interface_energy_J_per_m2": 0.76, "rough_electron_barriers_at_the_semiconductors_upper_and_lower_faces_from_the_field_in_its_middle_eV": [0.82, 1.16], "k_mesh": [6, 2, 1], "largest_force_eV_per_angstrom": 0.085, "relaxation_settled": true, "thickest_mixed_layer_angstrom": 2.0, "contact_atoms": 72, "contact_atoms_over_3.6_angstrom_from_the_semiconductors": 43, "structure_from_the_learned_potential": {"lattice_angstrom": [[3.854, 3.854, 0.0], [-11.561, 11.561, 0.0], [-2.059, -0.548, 39.917]], "species": ["Zr", "Zr", "Zr", "Os", "Os", "Os", "Os", "Os", "Zr", "Os", "Zr", "Zr", "P", "Os", "Zr", "Zr", "Os", "Zr", "Os", "Zr", "Zr", "Zr", "P", "P", "Zr", "P", "P", "P", "Ga", "Ga", "Ga", "Ga", "Ga", "Ga", "P", "P", "P", "P", "P", "P", "Ga", "Ga", "Ga", "Ga", "Ga", "Ga", "P", "P", "P", "P", "P", "P", "Ga", "Ga", "Ga", "Ga", "Ga", "Ga", "P", "P", "P", "P", "P", "P", "Ga", "Ga", "Ga", "Ga", "Ga", "Ga", "P", "P", "P", "P", "P", "P", "Ga", "Ga", "Ga", "Ga", "Ga", "Ga", "P", "P", "P", "P", "P", "P", "Ga", "Ga", "Ga", "Ga", "Ga", "Ga", "P", "P", "P", "P", "P", "P", "Ga", "Ga", "Ga", "Ga", "Ga", "Ga", "P", "P", "P", "P", "P", "P", "Ga", "Ga", "Ga", "Ga", "Ga", "Ga", "P", "P", "P", "P", "P", "P", "Ga", "Ga", "Ga", "Ga", "Ga", "Zr", "Zr", "P", "P", "Ga", "P", "P", "P", "P", "Zr", "Zr", "Os", "Os", "Zr", "Zr", "Os", "Zr", "Os", "Zr", "Os", "Os", "Os", "Os", "Os", "Os", "Os", "Os", "Zr", "Zr", "Zr", "Zr", "Zr", "Zr", "Zr", "Os", "Zr", "Os", "Zr", "Os", "Zr", "Os", "Zr", "Os", "Zr", "Os", "Zr", "Os", "Zr", "Os", "Zr", "Os", "Zr", "Os", "Zr", "Os", "Zr", "Os"], "cartesian_positions_angstrom": [[-4.598, 5.34, -17.04], [-10.472, 11.263, -16.934], [-1.42, 4.735, -16.968], [-0.198, 2.139, -16.966], [-5.942, 8.071, -16.9], [-5.3, 12.499, -16.846], [-2.676, 7.281, -16.904], [-8.547, 13.206, -16.881], [-7.305, 10.675, -16.75], [0.509, 6.654, -16.925], [-3.917, 9.901, -16.726], [1.641, 4.116, -16.704], [-1.932, 8.651, -14.781], [-2.966, 4.974, -14.763], [-4.452, 7.279, -14.691], [-7.528, 8.358, -14.561], [3.48, 3.837, -14.541], [-1.152, 2.647, -14.535], [-5.627, 10.202, -14.475], [-6.435, 13.269, -14.418], [-9.646, 13.002, -14.399], [-0.596, 6.325, -14.378], [-8.011, 10.985, -13.848], [1.039, 4.09, -13.799], [-3.329, 9.514, -12.766], [-2.529, 3.878, -12.722], [-5.655, 8.326, -12.692], [-5.365, 11.621, -12.586], [-2.984, 6.501, -12.363], [3.784, 3.84, -12.086], [-0.246, 3.81, -11.678], [-7.493, 11.56, -11.563], [-0.622, 7.482, -11.377], [-7.406, 7.933, -11.081], [-0.048, 1.796, -10.455], [-7.748, 13.594, -10.414], [-3.912, 5.653, -10.268], [-3.723, 9.647, -10.129], [-0.072, 5.582, -10.155], [-7.687, 9.866, -9.985], [1.878, 1.925, -8.998], [1.942, 5.704, -8.919], [-5.898, 13.562, -8.846], [-2.011, 5.634, -8.835], [-5.66, 9.722, -8.762], [-5.717, 5.83, -8.771], [1.917, 3.8, -7.549], [-9.678, 11.626, -7.521], [-1.915, 7.655, -7.524], [-5.771, 11.65, -7.459], [-1.945, 3.743, -7.482], [-5.73, 7.76, -7.442], [-7.679, 7.73, -6.112], [-7.729, 11.567, -6.133], [-0.017, 7.68, -6.127], [-3.804, 7.712, -6.111], [-0.028, 0.004, -6.134], [-0.002, 3.847, -6.142], [-7.708, 9.634, -4.769], [-7.708, 13.488, -4.769], [-3.854, 5.781, -4.769], [-3.854, 9.634, -4.769], [0.0, 1.927, -4.769], [0.0, 5.781, -4.769], [-5.781, 5.781, -3.406], [-5.781, 9.634, -3.406], [1.927, 5.781, -3.406], [-1.927, 5.781, -3.406], [-9.634, 9.634, -3.406], [1.927, 1.927, -3.406], [-5.781, 7.708, -2.044], [-5.781, 11.561, -2.044], [-1.927, 3.854, -2.044], [-1.927, 7.708, -2.044], [-9.634, 11.561, -2.044], [1.927, 3.854, -2.044], [0.0, 7.708, -0.681], [-3.854, 7.708, -0.681], [0.0, 0.0, -0.681], [0.0, 3.854, -0.681], [-3.854, 11.561, -0.681], [-7.708, 11.561, -0.681], [-3.854, 5.781, 0.681], [-3.854, 9.634, 0.681], [0.0, 1.927, 0.681], [0.0, 5.781, 0.681], [-7.708, 9.634, 0.681], [-7.708, 13.488, 0.681], [1.927, 5.781, 2.044], [-1.927, 5.781, 2.044], [-9.634, 9.634, 2.044], [1.927, 1.927, 2.044], [-5.781, 5.781, 2.044], [-5.781, 9.634, 2.044], [-1.927, 3.854, 3.406], [-1.927, 7.708, 3.406], [-9.634, 11.561, 3.406], [1.927, 3.854, 3.406], [-5.781, 7.708, 3.406], [-5.781, 11.561, 3.406], [0.0, 0.0, 4.769], [0.0, 3.854, 4.769], [-3.854, 11.561, 4.769], [-7.708, 11.561, 4.769], [0.0, 7.708, 4.769], [-3.854, 7.708, 4.769], [-0.031, 1.917, 6.171], [0.022, 5.782, 6.148], [-7.774, 9.634, 6.133], [-7.754, 13.518, 6.175], [-3.758, 5.781, 6.129], [-3.823, 9.614, 6.11], [-1.849, 9.591, 7.381], [-5.797, 9.64, 7.37], [-1.85, 5.735, 7.544], [1.906, 5.789, 7.556], [-9.691, 9.744, 7.561], [-9.688, 13.473, 7.557], [-6.026, 11.54, 8.706], [-5.684, 7.662, 8.713], [-1.63, 7.739, 8.844], [1.744, 3.843, 8.916], [-1.894, 3.856, 8.993], [-9.63, 11.648, 9.079], [-3.978, 11.46, 9.649], [3.686, 3.879, 10.123], [-3.458, 7.781, 10.14], [-0.049, 3.805, 10.481], [-3.703, 3.946, 10.498], [-6.438, 11.14, 11.327], [-5.734, 7.364, 11.456], [-4.18, 9.709, 11.523], [-7.274, 13.536, 11.518], [-9.192, 12.125, 11.612], [-7.822, 8.896, 11.672], [-0.332, 1.696, 11.845], [-3.438, 6.052, 11.884], [0.031, 5.812, 11.983], [-9.269, 10.076, 13.516], [2.992, 3.006, 13.575], [1.905, 5.522, 13.574], [-1.837, 6.132, 13.598], [-0.199, 3.74, 13.593], [-2.908, 8.664, 13.635], [-4.156, 11.254, 13.633], [-3.589, 4.027, 13.63], [1.052, 1.136, 13.714], [-6.078, 9.348, 13.761], [-7.354, 11.996, 13.775], [-4.778, 6.671, 13.822], [-1.892, 3.89, 15.921], [1.351, 3.321, 15.95], [-7.006, 14.257, 15.963], [-7.676, 9.714, 15.988], [-4.472, 9.02, 15.993], [-1.29, 8.329, 15.985], [-5.758, 11.667, 16.003], [-8.924, 12.308, 16.026], [-0.566, 1.386, 16.02], [0.036, 5.813, 16.01], [-6.424, 7.1, 16.061], [-3.206, 6.406, 16.061], [2.942, 2.967, 18.34], [1.013, 1.038, 18.347], [-9.267, 10.036, 18.363], [-7.342, 11.966, 18.358], [-0.28, 3.58, 18.338], [1.64, 5.512, 18.323], [-2.873, 8.724, 18.344], [-4.802, 6.796, 18.349], [-3.51, 4.192, 18.333], [-1.58, 6.122, 18.33], [-6.074, 9.4, 18.379], [-4.149, 11.32, 18.366], [-8.948, 12.27, 20.704], [-7.02, 14.204, 20.707], [-5.737, 11.652, 20.747], [-7.665, 9.729, 20.753], [-0.617, 1.358, 20.679], [1.308, 3.262, 20.674], [-3.175, 6.45, 20.637], [-1.238, 8.384, 20.633], [0.026, 5.776, 20.669], [-1.892, 3.869, 20.657], [-6.393, 7.167, 20.705], [-4.46, 9.067, 20.695]]}, "structure_relaxed_in_r2scan": {"lattice_angstrom": [[3.854, 3.854, 0.0], [-11.561, 11.561, 0.0], [-2.082, -0.536, 39.922]], "species": ["Zr", "Zr", "Zr", "Os", "Os", "Os", "Os", "Os", "Zr", "Os", "Zr", "Zr", "P", "Os", "Zr", "Zr", "Os", "Zr", "Os", "Zr", "Zr", "Zr", "P", "P", "Zr", "P", "P", "P", "Ga", "Ga", "Ga", "Ga", "Ga", "Ga", "P", "P", "P", "P", "P", "P", "Ga", "Ga", "Ga", "Ga", "Ga", "Ga", "P", "P", "P", "P", "P", "P", "Ga", "Ga", "Ga", "Ga", "Ga", "Ga", "P", "P", "P", "P", "P", "P", "Ga", "Ga", "Ga", "Ga", "Ga", "Ga", "P", "P", "P", "P", "P", "P", "Ga", "Ga", "Ga", "Ga", "Ga", "Ga", "P", "P", "P", "P", "P", "P", "Ga", "Ga", "Ga", "Ga", "Ga", "Ga", "P", "P", "P", "P", "P", "P", "Ga", "Ga", "Ga", "Ga", "Ga", "Ga", "P", "P", "P", "P", "P", "P", "Ga", "Ga", "Ga", "Ga", "Ga", "Ga", "P", "P", "P", "P", "P", "P", "Ga", "Ga", "Ga", "Ga", "Ga", "Zr", "Zr", "P", "P", "Ga", "P", "P", "P", "P", "Zr", "Zr", "Os", "Os", "Zr", "Zr", "Os", "Zr", "Os", "Zr", "Os", "Os", "Os", "Os", "Os", "Os", "Os", "Os", "Zr", "Zr", "Zr", "Zr", "Zr", "Zr", "Zr", "Os", "Zr", "Os", "Zr", "Os", "Zr", "Os", "Zr", "Os", "Zr", "Os", "Zr", "Os", "Zr", "Os", "Zr", "Os", "Zr", "Os", "Zr", "Os", "Zr", "Os"], "cartesian_positions_angstrom": [[-4.549, 5.348, -17.015], [-10.419, 11.224, -16.953], [-1.362, 4.743, -16.981], [-0.126, 2.161, -16.976], [-5.938, 8.061, -16.898], [-5.269, 12.511, -16.874], [-2.621, 7.279, -16.893], [-8.516, 13.174, -16.922], [-7.252, 10.662, -16.769], [0.587, 6.64, -16.894], [-3.905, 9.896, -16.737], [1.716, 4.117, -16.766], [-1.936, 8.672, -14.771], [-2.891, 5.022, -14.755], [-4.44, 7.289, -14.694], [-7.531, 8.337, -14.582], [3.493, 3.81, -14.562], [-1.193, 2.636, -14.584], [-5.626, 10.2, -14.506], [-6.472, 13.237, -14.458], [-9.708, 13.041, -14.484], [-0.578, 6.362, -14.375], [-8.083, 11.001, -13.868], [1.03, 4.097, -13.753], [-3.34, 9.501, -12.772], [-2.494, 3.86, -12.715], [-5.66, 8.365, -12.697], [-5.387, 11.653, -12.592], [-2.888, 6.54, -12.383], [3.746, 3.824, -12.08], [-0.216, 3.817, -11.669], [-7.503, 11.532, -11.578], [-0.578, 7.464, -11.38], [-7.412, 7.958, -11.124], [-0.07, 1.805, -10.432], [-7.763, 13.567, -10.404], [-3.908, 5.657, -10.299], [-3.742, 9.652, -10.152], [-0.077, 5.581, -10.122], [-7.697, 9.859, -9.966], [1.864, 1.918, -9.001], [1.929, 5.709, -8.906], [-5.911, 13.557, -8.851], [-2.026, 5.634, -8.842], [-5.668, 9.721, -8.775], [-5.722, 5.831, -8.81], [1.913, 3.798, -7.54], [-9.682, 11.62, -7.515], [-1.923, 7.664, -7.533], [-5.772, 11.644, -7.458], [-1.953, 3.754, -7.472], [-5.738, 7.753, -7.455], [-7.683, 7.729, -6.12], [-7.732, 11.564, -6.143], [-0.027, 7.681, -6.133], [-3.812, 7.712, -6.123], [-0.032, 0.002, -6.141], [-0.005, 3.846, -6.148], [-7.708, 9.634, -4.769], [-7.708, 13.488, -4.769], [-3.854, 5.781, -4.769], [-3.854, 9.634, -4.769], [0.0, 1.927, -4.769], [0.0, 5.781, -4.769], [-5.781, 5.781, -3.406], [-5.781, 9.634, -3.406], [1.927, 5.781, -3.406], [-1.927, 5.781, -3.406], [-9.634, 9.634, -3.406], [1.927, 1.927, -3.406], [-5.781, 7.708, -2.044], [-5.781, 11.561, -2.044], [-1.927, 3.854, -2.044], [-1.927, 7.708, -2.044], [-9.634, 11.561, -2.044], [1.927, 3.854, -2.044], [0.0, 7.708, -0.681], [-3.854, 7.708, -0.681], [0.0, 0.0, -0.681], [0.0, 3.854, -0.681], [-3.854, 11.561, -0.681], [-7.708, 11.561, -0.681], [-3.854, 5.781, 0.681], [-3.854, 9.634, 0.681], [0.0, 1.927, 0.681], [0.0, 5.781, 0.681], [-7.708, 9.634, 0.681], [-7.708, 13.488, 0.681], [1.927, 5.781, 2.044], [-1.927, 5.781, 2.044], [-9.634, 9.634, 2.044], [1.927, 1.927, 2.044], [-5.781, 5.781, 2.044], [-5.781, 9.634, 2.044], [-1.927, 3.854, 3.406], [-1.927, 7.708, 3.406], [-9.634, 11.561, 3.406], [1.927, 3.854, 3.406], [-5.781, 7.708, 3.406], [-5.781, 11.561, 3.406], [0.0, 0.0, 4.769], [0.0, 3.854, 4.769], [-3.854, 11.561, 4.769], [-7.708, 11.561, 4.769], [0.0, 7.708, 4.769], [-3.854, 7.708, 4.769], [-0.031, 1.924, 6.157], [0.018, 5.783, 6.149], [-7.773, 9.626, 6.127], [-7.754, 13.509, 6.146], [-3.771, 5.776, 6.127], [-3.838, 9.613, 6.111], [-1.864, 9.568, 7.394], [-5.808, 9.623, 7.399], [-1.862, 5.722, 7.558], [1.911, 5.794, 7.565], [-9.704, 9.73, 7.542], [-9.683, 13.457, 7.544], [-6.052, 11.536, 8.719], [-5.714, 7.63, 8.724], [-1.662, 7.715, 8.86], [1.773, 3.841, 8.908], [-1.885, 3.85, 9.016], [-9.596, 11.62, 9.01], [-4.014, 11.435, 9.674], [3.745, 3.93, 10.068], [-3.546, 7.754, 10.081], [-0.007, 3.828, 10.482], [-3.73, 3.93, 10.494], [-6.45, 11.206, 11.358], [-5.77, 7.43, 11.476], [-4.182, 9.699, 11.536], [-7.321, 13.606, 11.524], [-9.148, 12.126, 11.648], [-7.867, 8.951, 11.676], [-0.264, 1.706, 11.836], [-3.471, 6.046, 11.856], [0.058, 5.82, 11.98], [-9.265, 10.079, 13.559], [2.981, 3.027, 13.61], [1.969, 5.532, 13.549], [-1.863, 6.173, 13.538], [-0.17, 3.762, 13.588], [-2.86, 8.714, 13.619], [-4.106, 11.284, 13.659], [-3.555, 4.036, 13.607], [1.061, 1.154, 13.731], [-6.032, 9.385, 13.737], [-7.385, 12.031, 13.806], [-4.739, 6.712, 13.8], [-1.864, 3.917, 15.918], [1.358, 3.329, 15.974], [-7.002, 14.266, 15.999], [-7.663, 9.734, 16.013], [-4.441, 9.046, 16.016], [-1.244, 8.375, 15.973], [-5.73, 11.673, 15.998], [-8.918, 12.31, 16.064], [-0.562, 1.392, 16.027], [0.053, 5.847, 15.994], [-6.399, 7.132, 16.051], [-3.167, 6.454, 16.032], [2.951, 2.978, 18.355], [1.027, 1.046, 18.354], [-9.253, 10.031, 18.367], [-7.327, 11.968, 18.366], [-0.264, 3.607, 18.325], [1.655, 5.538, 18.321], [-2.846, 8.752, 18.346], [-4.774, 6.823, 18.347], [-3.477, 4.233, 18.322], [-1.546, 6.163, 18.322], [-6.054, 9.41, 18.373], [-4.129, 11.331, 18.37], [-8.939, 12.269, 20.694], [-7.012, 14.208, 20.689], [-5.726, 11.651, 20.745], [-7.651, 9.729, 20.743], [-0.598, 1.375, 20.672], [1.33, 3.278, 20.667], [-3.151, 6.483, 20.647], [-1.212, 8.416, 20.636], [0.046, 5.812, 20.664], [-1.869, 3.903, 20.646], [-6.369, 7.174, 20.716], [-4.441, 9.086, 20.692]]}}], "notes_on_the_results": {"notes": ["in cells 1, 2, 3 and 4 the two interfaces together are rich in the semiconductor's anions, as the search could choose among a face's endings and add atoms; a real contact with fewer to draw on could have another barrier", "in all of its cells the two crystals have mixed, so the interface isn't abrupt: the barrier there is that of the mixed layer found, and not of the contact's own crystal and face, and the interface energy includes the heat of that reaction, as far as this thin cell and short search let it go", "the search could add or remove atoms at the chemical potentials given, as if from a reservoir, and the interface energy includes what that gained; had the two crystals been their only source, with pure elements left over, the same cells would give 1.21 J/m², or less if those elements reacted in turn"]}, "run_times": ["structure search with the learned potential PET-MAD, 6 runs (125 to 186 atoms): 387 to 878 s each on 16 vCPUs (AMD EPYC, Intel Xeon).", "r²SCAN relaxation in our DFT code, 4 runs (125 to 186 atoms): 282 to 934 s each on 16 vCPUs (AMD EPYC, Intel Xeon).", "r²SCAN single point in our DFT code (125 atoms): 1,001 s on 16 vCPUs (Intel Xeon).", "r²SCAN single point in our DFT code, 2 runs (170 to 171 atoms): 213 to 295 s each on 16 vCPUs (AMD EPYC).", "r²SCAN single point in our DFT code (186 atoms): 173 s on 60 vCPUs (AMD EPYC)."]}